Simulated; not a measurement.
{"formula": "V2Ga", "space_group": "Cmcm", "property": "electric field gradients and quadrupole couplings", "method": {"name": "r²SCAN", "program": "dft", "known_error": "In our tests on 74 crystals, none a known magnet or with a U, 83 quadrupole couplings lay typically 10% from the measured ones, but small ones can be far off, and in four salts with nearly degenerate d orbitals Fe's Mössbauer splittings were mostly 1.6 to 3 times too large."}, "notes": ["The gradients are for atoms at rest. Vzz is the tensor's principal value of largest size. A coupling is the size of eQVzz/h, for the isotope's tabulated quadrupole moment Q (Stone, IAEA, INDC(NDS)-0833, 2021). A site's number counts its element's sites in the structure's order.", "The gradients are those of the magnetic state, whose order, uneven filling of the orbitals or slight distortion can give a site a gradient or an asymmetry that the structure's symmetry forbids. Where it makes a site's atoms differ, the largest is given. An NQR line leaves out the hyperfine field of that order, which would split it."], "caution": "Some of these results are doubtful; see the notes after them.", "values": {"sites": {"V1": {"Vzz_1e21_V_per_m2": 3.06, "asymmetry": 0.82, "isotope": "51V", "quadrupole_coupling_size_MHz": 3.85, "highest_NQR_line_MHz": 0.766}, "V2": {"Vzz_1e21_V_per_m2": 2.23, "asymmetry": 0.39, "isotope": "51V", "quadrupole_coupling_size_MHz": 2.81, "highest_NQR_line_MHz": 0.592}, "Ga": {"Vzz_1e21_V_per_m2": -6.9, "asymmetry": 0.21, "Vzz_axis": "along a", "isotope": "69Ga", "quadrupole_coupling_size_MHz": 28.5, "highest_NQR_line_MHz": 14.4}}}, "structure": {"cell": {"a": 4.066, "b": 12.096, "c": 3.345}, "sites": [["V", "4c", 0, 0.0789, 0.25], ["V", "4c", 0, 0.7616, 0.25], ["Ga", "4c", 0, 0.4084, 0.25]], "relaxed_in": "r²SCAN", "starting_structure": "a calculated one from the Alexandria database"}, "ground_state": {"method": "r²SCAN", "program": "dft", "energy_above_hull_meV_per_atom": 44, "magnetic_order": "antiferromagnetic"}, "notes_on_the_results": {"notes": ["By Löwdin's projections, Ga's p orbital along the axis of Vzz holds 1.02 electrons, and the two across it 0.83 each on average. These counts move charge from anions to cations, so they compare only between sites with like neighbours, and to about 0.03 electron. In our tests an imbalance of under 0.2 electron followed the gradient poorly.", "At V1 and V2, a coarser mesh of k-points may change the gradient by up to a quarter, or by 0.04 × 10²¹ V/m² where it is small.", "Where the asymmetry is near 1, Vzz's sign and axis say little.", "The remaining notes are on the crystal's structure and ground state.", "Another structure of this formula, one from OQMD in space group I4/mmm, lies 8 meV per atom below the crystal.", "DFT often gives a metal weak moments that the real one lacks, so this one's may not be real.", "In its magnetic order, a distortion strains the crystal by up to 0.2%, which is averaged out in the structure that is given."]}, "run_times": {"this_property": ["r²SCAN single point with electric field gradients, 2 runs (12 atoms, spin-polarised): 42 s (540 k-points) and 94 s (1,120 k-points) on 16 vCPUs (AMD EPYC).", "r²SCAN single point (12 atoms, 528 k-points, spin-polarised): 53 s on 16 vCPUs (AMD EPYC).", "Together these used 50 vCPU-minutes."]}}